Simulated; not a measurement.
{"formula": "CaBi2MnO6", "space_group": "R3", "property": "orbital make-up of the electronic states", "method": {"name": "r²SCAN+U (U = 1.7 eV on Mn), with Löwdin's projections of the states", "program": "our DFT code", "known_error": "In our tests on eleven compounds of Cr to Ni, VASP's U, which acts on other orbitals than our DFT code's, gave the d states 1 to 9 points more of the valence edge, in one made the lowest empty state another band's, and moved the d states' centre up by up to 0.4 eV and the anion's p down by up to 0.6 in the five where those were compared, while another choice of orbitals often changes a share by 10 to 60% of itself."}, "notes": ["Our DFT code projects the states on free atoms' orbitals, made orthogonal by Löwdin's method, and our own script averages over energy, so counts and shares are approximate.", "A shell's centre is the mean energy of the middle 80% of its filled states, over all its element's atoms, and its marks are the means around their 10% and 90% points. Its count includes its share of the bonds, so a formally empty shell has one too.", "What a shell has below the lowest energy that is counted, as in the 2s bands of N, O and F, is left out, so its count can be short.", "Energies are from the valence-band top, and states are counted down to −12 eV, or −17 for Bi 6s. A shell may have gaps between its marks, so its centre is a mean and needn't be a level. Weight in a distant band can pull a mark far out, and the centre too.", "The U lowers the filled states of the shell that it acts on and raises the empty ones, so these figures depend on its size.", "The shares of the highest filled and the lowest empty state are means over any states that are degenerate with them. Those within 0.3 eV can differ, since a flatter band nearby can outweigh that state.", "The rest of the states lies in shells that aren't named, such as most elements' outer s, or in no orbital, as between the atoms. Most metals' empty p shells aren't projected on, so their neighbours' counts and shares take in part of that weight.", "The empty d shell of Ca is projected on for the shares, and not for the counts.", "The d shell of Ca is wide enough to take in part of the neighbours' states, so its weight in the filled states can be too high.", "These states are calculated without spin–orbit coupling, which would split Bi 6p.", "The remaining notes are on the crystal's structure and ground state.", "In our tests on oxides, the gap in r²SCAN with a U missed measured ones by 0.5 eV on average, and was about as often too wide as too narrow.", "With spin–orbit coupling a gap in r²SCAN+U is usually too narrow, so it needn't be nearer the real one than the gap without.", "r²SCAN+U can choose the wrong magnetic order, or give one to a crystal that really has none."], "values": {"filled_shells": {"Bi 6s": {"electrons_per_atom": 1.8, "centre_eV": -8.56, "lower_mark_eV": -9.9, "upper_mark_eV": -1.1}, "Bi 6p": {"electrons_per_atom": 1.4, "centre_eV": -3.49, "lower_mark_eV": -5.2, "upper_mark_eV": -1.5}, "Mn 3d": {"electrons_per_atom": 4.8, "centre_eV": -3.96, "lower_mark_eV": -5.5, "upper_mark_eV": -1.4}, "O 2p": {"electrons_per_atom": 5.0, "centre_eV": -2.55, "lower_mark_eV": -4.8, "upper_mark_eV": -0.7}}, "shares_within_0.3_eV_of_the_valence_band_top_percent": {"O 2p": 79, "Bi 6s": 12, "Mn 3d": 4, "Bi 6p": 3, "Ca 3d": 1, "the rest": 2}, "shares_within_0.3_eV_of_the_conduction_band_bottom_percent": {"Mn 3d": 47, "O 2p": 31, "Bi 6p": 9, "Ca 3d": 2, "the rest": 10}, "shares_of_the_highest_filled_state_percent": {"O 2p": 78, "Bi 6s": 13, "Mn 3d": 5, "Bi 6p": 1, "Ca 3d": 1, "the rest": 2}, "shares_of_the_lowest_empty_state_percent": {"Mn 3d": 45, "O 2p": 25, "Bi 6p": 15, "Ca 3d": 1, "the rest": 14}}, "structure": {"cell": {"a": 5.716, "c": 14.227}, "sites": [["Ca", "3a", 0, 0, 0], ["Bi", "3a", 0, 0, 0.2208], ["Bi", "3a", 0, 0, 0.7238], ["Mn", "3a", 0, 0, 0.5131], ["O", "9b", 0.0482, 0.77, 0.5992], ["O", "9b", 0.0914, 0.3421, 0.1113]], "relaxed_in": "r²SCAN+U (U = 1.7 eV on Mn)", "starting_structure": "a calculated one from the Alexandria database"}, "ground_state": {"method": "r²SCAN+U", "program": "our DFT code", "energy_above_hull_meV_per_atom": 68, "magnetic_order": "antiferromagnetic"}, "run_times": {"this_property": ["Our DFT code, r²SCAN+U single point with density of states, 2 runs (20 atoms, 75 k-points, 700-point k-mesh for the density of states, spin-polarised): 4.9 to 5.5 min each on 16 vCPUs (AMD EPYC).", "Of these, the runs added for the analysis of the shells (methods run: r²SCAN+U) used 88 vCPU-minutes.", "Of these, the runs added for the analysis of the band edges (methods run: r²SCAN+U) used 78 vCPU-minutes.", "A calculation may also rest on runs that weren't added for it."]}}